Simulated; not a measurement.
{"formula": "Zr2WMn3", "space_group": "R-3m", "property": "magnetic ground state among collinear orders", "method": {"name": "r²SCAN", "program": "dft", "known_error": "On metals of V to Ni other than oxides and halides in our tests, it told rightly whether a magnet has a net moment or is an antiferromagnet in 82 of 96, made strong magnets' net moments 14% too large on average, and gave moments to 13 of 22 that have no magnetic order. Its competing phases and elements may have used any of our builds. Put on one zero, their energies agreed within 0.13 meV per atom in nine of ten, but about one magnetic run in fifty ended in another state."}, "notes": ["The moments are spins alone, and a site's is that within a sphere whose radius is about 0.4 of its atom's shortest bond.", "The values with spin–orbit coupling rest on a further run, with no atom moved and the spins started along c. All the others leave it out.", "Moments that are too large can reverse the polarisation's sign, as they do in iron.", "In our tests r²SCAN made most magnetic metals' net moments too large, a few by over half. A weak moment can be several times too large, and even a large one may not be real."], "caution": "Some of these results are doubtful; see the notes after them.", "structure": {"cell": {"a": 5.245, "c": 12.122}, "sites": [["Zr", "6c", 0, 0, 0.3752], ["W", "3a", 0, 0, 0], ["Mn", "9d", 0.5, 0, 0.5]], "relaxed_in": "r²SCAN", "starting_structure": "a calculated one from the Alexandria database"}, "values": {"magnetic_order": "ferrimagnetic", "kind_of_order_is_decided_in_this_method": true, "net_moment_μB_per_formula_unit": 4.0, "magnetisation_T": 0.48, "site_moments_μB": {"Zr": -0.59, "W": -0.57, "Mn": 2.28}, "spin_polarisation_at_fermi_level_percent": -3, "with_spin_orbit": {"sizes_of_spin_moments_μB": {"Zr": 0.59, "W": 0.56, "Mn": 2.29}, "net_spin_moment_μB_per_formula_unit": 4.07}, "without_it_on_the_same_k_points": {"sizes_of_spin_moments_μB": {"Zr": 0.59, "W": 0.57, "Mn": 2.29}, "net_spin_moment_μB_per_formula_unit": 4.06}, "list_of_orders": [{"order": "parallel spins on Mn with Zr and W opposed", "energy_meV_per_magnetic_atom": 0}, {"order": "spins opposed in none of the Mn–Mn pairs at 2.62 Å and half at 4.31 Å", "energy_meV_per_magnetic_atom": 41}, {"order": "spins opposed in 1/3 of the Mn–Mn pairs at 2.62 Å and 2/3 at 4.31 Å", "energy_meV_per_magnetic_atom": 64}, {"order": "spins opposed in 2/3 of the Mn–Mn pairs at 2.62 Å and 1/3 at 4.31 Å", "energy_meV_per_magnetic_atom": 79}]}, "ground_state": {"method": "r²SCAN", "program": "dft", "energy_above_hull_meV_per_atom": 84}, "notes_on_the_results": {"notes": ["By their coarse meshes of k-points, the list's energies can be several meV off.", "The polarisation is averaged over about 0.1 eV, and is negative since it favours the minority spin.", "This is the lowest state found from 16 collinear starts. The list's distances and energies, per Mn, are from rougher runs with fewer k-points, on the structure relaxed from parallel spins. With the two compared states relaxed and with the full k-points, the best other state whose large spins aren't parallel (spins opposed in 2/3 of the pairs at 2.62 Å and 1/3 at 4.31 Å) lies 33 meV per Mn higher. The list leaves out further states, from +85 up.", "The best other state, which lay at +79 meV per Mn in the rougher runs, has relaxed into a structure that differs from the ground state's by a strain of up to 5.1%. A start with parallel spins that is relaxed from there reaches no clearly lower form."]}}